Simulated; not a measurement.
{"formula": "RbKMnBr4", "space_group": "P2_1/m", "property": "refractive index and optical absorption", "method": {"name": "r²SCAN+U+rVV10 by independent particles, moved to HSE06's gap, without excitons, local fields, phonons or spin–orbit coupling", "program": "dft", "known_error": "We have no test on magnets, and in our tests on 54 other crystals with direct gaps over 1.2 eV, it missed the refractive index measured below the gap by 3% on average."}, "notes": ["In a magnet one shift for all transitions is crude, and those within an ion's own shell, which colour many such crystals, are missing.", "The onsets share the error of HSE06's gap. We have no test on such salts of divalent manganese, and in our tests on ten ionic halides without moments, to which it gave 4 to 6 eV, HSE06 was 1.1 to 2.6 eV narrower than the measured band gap.", "The remaining notes are on the crystal's structure and ground state.", "In our tests on five chlorides and bromides, the gap in r²SCAN with a U was up to 1.5 eV too narrow.", "r²SCAN+U+rVV10 can choose the wrong magnetic order, or give one to a crystal that really has none."], "structure": {"cell": {"a": 7.4, "b": 7.42, "c": 9.276, "beta": 108.46}, "sites": [["Rb", "2e", 0.2362, 0.25, 0.4342], ["K", "2e", 0.2785, 0.25, 0.946], ["Mn", "2e", 0.7228, 0.25, 0.8065], ["Br", "2e", 0.9158, 0.25, 0.081], ["Br", "2e", 0.9141, 0.25, 0.6281], ["Br", "4f", 0.5084, 0.0073, 0.25]], "relaxed_in": "r²SCAN+U+rVV10 (U = 1.7 eV on Mn)", "starting_structure": "a calculated one from the Alexandria database"}, "values": {"refractive_index_at_long_wavelengths": 1.7, "electronic_permittivity": 2.88, "refractive_index_at_589_nm": 1.73, "refractive_index_at_589_nm_by_polarisation": {"along b": 1.72, "nearly perpendicular to the bc plane": 1.73, "at 6° from c": 1.73}, "birefringence_at_long_wavelengths": 0.014, "birefringence_at_589_nm": 0.014, "abbe_number": 33, "onset_of_direct_absorption_at_1_per_μm_eV": 5.07, "onset_above_band_gap_eV": 0.21, "onset_of_direct_absorption_at_10_per_μm_eV": 5.89, "direct_absorption_at_589_nm_per_μm": 0, "efficiency_of_an_ideal_solar_cell_0.5_μm_thick_by_direct_absorption_percent": 0.0}, "ground_state": {"method": "r²SCAN+U+rVV10", "program": "dft", "energy_above_hull_meV_per_atom": 28, "magnetic_order": "antiferromagnetic"}, "notes_on_the_results": {"notes": ["Every transition is moved up by 0.63 eV, which makes the least direct gap 4.86 eV, as in HSE06. That is also its band gap.", "The transition across r²SCAN+U+rVV10's least direct gap is allowed: its Kane energy 2|p|²/m is 1.09 eV, as a mean over polarisations.", "Some polarisation reaches 1 per μm at 4.89 eV, and at 5.15 eV all of them do, a spread of 0.26 eV. The first polarisation lies at 6° from b and the last at 22° from a, 90° apart.", "Up to 12 eV, the mean ε₂, smoothed by 0.1 eV, has peaks of 2.6 at 6.2 eV and 4.5 at 8.2 eV."]}, "run_times": {"this_property": ["HSE06 single point with band energies (28 atoms, 9 k-points, bands at 7 k-points, spin-polarised): 51 s on 32 vCPUs (Intel Xeon).", "r²SCAN+U+rVV10 single point with independent-particle optics (28 atoms, 45 k-points, 306 bands, k·p interpolation between the k-points, spin-polarised): 5.6 min on 16 vCPUs (Intel Xeon).", "r²SCAN+U+rVV10 single point with independent-particle optics (28 atoms, 45 k-points, 1 k-point for the optics, 97 empty bands, spin-polarised): 2.2 min on 16 vCPUs (Intel Xeon).", "Together these used 2.5 vCPU-hours."]}}